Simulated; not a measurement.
{"formula": "CsAgInF6", "space_group": "Imma", "property": "electric field gradients and quadrupole couplings", "method": {"name": "r²SCAN", "program": "dft", "known_error": "In our tests on 74 crystals, none a known magnet or with a U, 83 quadrupole couplings lay typically 10% from the measured ones, but small ones can be far off, and in four salts with nearly degenerate d orbitals Fe's Mössbauer splittings were mostly 1.6 to 3 times too large."}, "notes": ["The gradients are for atoms at rest. Vzz is the tensor's principal value of largest size. A coupling is the size of eQVzz/h, for the isotope's tabulated quadrupole moment Q (Stone, IAEA, INDC(NDS)-0833, 2021). A site's number counts its element's sites in the structure's order.", "Spin–orbit coupling is left out, which can move the gradients at and beside In. In our tests it moved some heavy elements' by next to nothing, and Bi's in Bi₂Se₃ by over half.", "The gradients are those of the magnetic state, whose order, uneven filling of the orbitals or slight distortion can give a site a gradient or an asymmetry that the structure's symmetry forbids. Where it makes a site's atoms differ, the largest is given. An NQR line leaves out the hyperfine field of that order, which would split it.", "The remaining notes are on the crystal's structure and ground state.", "r²SCAN can choose the wrong magnetic order, or give one to a crystal that really has none."], "caution": "Some of these results are doubtful; see the notes after them.", "structure": {"cell": {"a": 7.544, "b": 8.098, "c": 11.085}, "sites": [["Cs", "4e", 0, 0.25, 0.6425], ["Ag", "4c", 0.25, 0.25, 0.25], ["In", "4a", 0, 0, 0], ["F", "4e", 0, 0.25, 0.3218], ["F", "4e", 0, 0.25, 0.9526], ["F", "16j", 0.196, 0.0272, 0.1278]], "relaxed_in": "r²SCAN", "starting_structure": "a calculated one from the Materials Project"}, "values": {"sites": {"Cs": {"Vzz_1e21_V_per_m2": 4.07, "asymmetry": 0.86, "isotope": "133Cs", "quadrupole_coupling_size_MHz": 0.338, "highest_NQR_line_MHz": 0.067}, "Ag": {"Vzz_1e21_V_per_m2": 23.2, "asymmetry": 0.11}, "In": {"Vzz_1e21_V_per_m2": 7.06, "asymmetry": 0.14, "Vzz_axis": "along b", "isotope": "115In", "quadrupole_coupling_size_MHz": 132, "highest_NQR_line_MHz": 21.9}, "F1": {"Vzz_1e21_V_per_m2": 17.8, "asymmetry": 0.38}, "F2": {"Vzz_1e21_V_per_m2": 9.72, "asymmetry": 0.24}, "F3": {"Vzz_1e21_V_per_m2": 7.98, "asymmetry": 0.61}}}, "ground_state": {"method": "r²SCAN", "program": "dft", "energy_above_hull_meV_per_atom": 36, "magnetic_order": "antiferromagnetic"}, "notes_on_the_results": {"notes": ["Among the atoms of In, Vzz lies along 2 different directions.", "By Löwdin's projections, In's p orbital along the axis of Vzz holds 0.32 electrons, and the two across it 0.33 each on average. These counts move charge from anions to cations, so they compare only between sites with like neighbours, and to about 0.03 electron. In our tests an imbalance of under 0.2 electron followed the gradient poorly.", "Where the asymmetry is near 1, Vzz's sign and axis say little.", "The remaining notes are on the crystal's structure and ground state.", "Started from a learned potential's guess instead, DFT relaxes the crystal into another form, with space group C2/c and 18.80 Å³ per atom, which is 5 meV per atom lower.", "Without a U, the gap in r²SCAN of a compound with moments on an open d shell can be several times too narrow."]}, "run_times": {"this_property": ["r²SCAN single point with electric field gradients (18 atoms, 5×5×5 k-mesh, spin-polarised): 48 s on 16 vCPUs (Intel Xeon).", "r²SCAN single point (18 atoms, 5×5×5 k-mesh, spin-polarised): 46 s on 16 vCPUs (Intel Xeon).", "Together these used 25 vCPU-minutes."]}}